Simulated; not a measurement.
{"formula": "Rb2C6O4Br2·2H2O", "space_group": "P2_1/c", "property": "electric field gradients and quadrupole couplings", "method": {"name": "r²SCAN+rVV10", "program": "dft", "known_error": "In our tests on 74 crystals, 83 quadrupole couplings of various elements lay typically 10% from the measured ones, and within 25% four times in five, though small ones can be far off."}, "notes": ["The gradients are for atoms at rest. Vzz is the tensor's principal value of largest size. A coupling is the size of eQVzz/h, for the isotope's tabulated quadrupole moment Q (Stone, IAEA, INDC(NDS)-0833, 2021). A site's number counts its element's sites in the structure's order.", "Our tests had no ²H. Where water or a CH₃, NH₃ or NH₄ group turns, a measured coupling is an average, and can be far smaller.", "The remaining notes are on the crystal's structure and ground state.", "The gap in r²SCAN+rVV10 is typically 20 to 30% too narrow, by our tests."], "caution": "Some of these results are doubtful; see the notes after them.", "values": {"sites": {"Rb": {"Vzz_1e21_V_per_m2": 3.08, "asymmetry": 0.71, "isotope": "87Rb", "quadrupole_coupling_size_MHz": 9.93, "highest_NQR_line_MHz": 5.36}, "H1": {"Vzz_1e21_V_per_m2": 3.31, "asymmetry": 0.11, "isotope": "2H", "quadrupole_coupling_size_MHz": 0.229, "highest_NQR_line_MHz": 0.178}, "H2": {"Vzz_1e21_V_per_m2": 3.89, "asymmetry": 0.11, "isotope": "2H", "quadrupole_coupling_size_MHz": 0.269, "highest_NQR_line_MHz": 0.209}, "C1": {"Vzz_1e21_V_per_m2": 4.14, "asymmetry": 0.01}, "C2": {"Vzz_1e21_V_per_m2": 3.52, "asymmetry": 0.43}, "C3": {"Vzz_1e21_V_per_m2": 3.65, "asymmetry": 0.35}, "O1": {"Vzz_1e21_V_per_m2": -14.8, "asymmetry": 0.35, "isotope": "17O", "quadrupole_coupling_size_MHz": 9.14, "highest_NQR_line_MHz": 2.68}, "O2": {"Vzz_1e21_V_per_m2": -13.4, "asymmetry": 0.88, "isotope": "17O", "quadrupole_coupling_size_MHz": 8.27, "highest_NQR_line_MHz": 2.23}, "O3": {"Vzz_1e21_V_per_m2": -15.5, "asymmetry": 0.21, "isotope": "17O", "quadrupole_coupling_size_MHz": 9.58, "highest_NQR_line_MHz": 2.85}, "Br": {"Vzz_1e21_V_per_m2": 73.7, "asymmetry": 0.07, "Vzz_axis": "towards a neighbouring C", "isotope": "79Br", "quadrupole_coupling_size_MHz": 550, "highest_NQR_line_MHz": 275}}}, "structure": {"cell": {"a": 3.899, "b": 9.417, "c": 15.184, "beta": 100.51}, "sites": [["Rb", "4e", 0.1274, 0.1624, 0.2989], ["H", "4e", 0.4936, 0.0715, 0.7547], ["H", "4e", 0.4042, 0.1436, 0.6615], ["C", "4e", 0.3748, 0.643, 0.4956], ["C", "4e", 0.3737, 0.5667, 0.5744], ["C", "4e", 0.4899, 0.5877, 0.4202], ["O", "4e", 0.2721, 0.6147, 0.6423], ["O", "4e", 0.344, 0.0629, 0.6954], ["O", "4e", 0.4904, 0.6524, 0.3487], ["Br", "4e", 0.2231, 0.6649, 0.9915]], "relaxed_in": "r²SCAN+rVV10", "starting_structure": "a measured one from the Crystallography Open Database"}, "ground_state": {"method": "r²SCAN+rVV10", "program": "dft", "energy_above_hull_meV_per_atom": 250, "magnetic_order": "none"}, "notes_on_the_results": {"notes": ["Among the atoms of Br, Vzz lies along 2 different directions.", "By Löwdin's projections, Br's p orbital along the axis of Vzz holds 1.22 electrons, and the two across it 1.94 each on average. These counts move charge from anions to cations, so they compare only between sites with like neighbours, and to about 0.03 electron. In our tests such counts followed large changes of a gradient, but not always those of about 10%.", "Where the asymmetry is near 1, Vzz's sign and axis say little.", "The remaining notes are on the crystal's structure and ground state.", "Its volume ends 5% smaller than in the measured structure from which it began."]}, "run_times": {"this_property": ["r²SCAN+rVV10 single point with electric field gradients (40 atoms, 72 k-points): 16 s on 16 vCPUs (AMD EPYC).", "r²SCAN+rVV10 single point (40 atoms, 72 k-points): 26 s on 16 vCPUs (AMD EPYC).", "Together these used 11 vCPU-minutes."]}}